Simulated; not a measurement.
{"formula": "RbPrS2", "space_group": "R-3m", "property": "lattice thermal conductivity", "of": {"temperature_K": 600}, "method": {"name": "the phonons' Boltzmann equation with three-phonon, four-phonon and isotope scattering, and wave-like tunnelling between branches, on forces from r²SCAN+rVV10", "program": "Our DFT code, phono3py 4.13 and FourPhonon 1.3, with our own scripts for the force constants", "known_error": "In our test of r²SCAN near 300 K on 7 crystals with such strongly damped phonons, it was typically a factor of 1.4 from the measured value, and mostly too low."}, "notes": ["The conductivity is a mean over directions, for the perfect lattice as it is at 0 K, whether or not that survives to this temperature.", "The force constants were fitted to the forces in 108 randomly displaced supercells, with Born charges found by perturbation theory in our DFT code with r²SCAN.", "The strongest bonds set the cubic forces' share, which says little of a loosely held atom.", "The carriers' medians are weighted by the heat that each mode carries, and that of the free path needn't be the product of the other two. These medians follow whichever modes still carry the heat, so more scattering can raise them.", "Branches are counted from the lowest at each wavevector.", "The phonons' mesh has 3,969 wavevectors, and a listed mode's share of the heat is that of all its equivalent wavevectors together. The modes nearest Γ also stand for the longer waves that the mesh misses, so their shares, and those of the lowest frequencies, depend on the mesh. The four-phonon rates are sampled at random, so the lifetime and share of a mode that is scattered mostly that way can be far off.", "Tunnelling between branches is in the conductivity, and is left out of the shares of the heat and of the medians.", "The 4f levels of Pr, which scatter phonons and hold heat in a real crystal, are left out.", "Wavevectors q are in the reciprocal axes of the conventional cell.", "Our tests of these vibrations against measurement had no crystal with a partly filled 4f shell in the core.", "The remaining notes are on the crystal's structure and ground state.", "Pr is calculated as trivalent, with its 4f electrons held in the core, so their moment and levels are left out. Its PAW file is pslibrary's, regenerated with an added f projector that was set by agreement with VASP.", "The gap in r²SCAN+rVV10 is usually too narrow, but the 4f levels that are left out, above all Pr's and Tb's, can really lie inside a wide gap, and make the real one narrower still."], "caution": "Some of these results are doubtful; see the notes after them.", "structure": {"cell": {"a": 4.229, "c": 22.899}, "sites": [["Rb", "3a", 0, 0, 0], ["Pr", "3b", 0, 0, 0.5], ["S", "6c", 0, 0, 0.2339]], "relaxed_in": "r²SCAN+rVV10", "starting_structure": "a measured one from the Crystallography Open Database"}, "values": {"conductivity_W_per_m_K": 1.7, "conductivity_by_axis_W_per_m_K": {"a": 2.0, "b": 2.0, "c": 1.2}, "isotopically_pure_conductivity_W_per_m_K": 1.7, "conductivity_in_100_nm_grains_W_per_m_K": 1.4, "conductivity_by_axis_within_one_100_nm_grain_W_per_m_K": {"a": 1.7, "b": 1.7, "c": 0.93}, "frequency_below_which_heat_is_carried_in_100_nm_grains_cm-1": {"50%": 58, "90%": 116}, "percent_of_heat_by_the_lowest_three_branches_in_100_nm_grains": 72, "lattice_thermal_diffusivity_mm2_per_s": 1.3, "isochoric_heat_capacity_MJ_per_m3_K": 1.38, "heat_carriers": {"median_free_path_nm": 11, "median_speed_km_per_s": 2.1, "median_lifetime_ps": 5.3, "percent_of_heat_capacity_that_carries_half_the_heat": 2.8}, "frequency_below_which_heat_is_carried_cm-1": {"50%": 53, "90%": 109}, "percent_of_heat_by_frequency_cm-1": {"0 to 20": 9, "20 to 40": 25, "40 to 60": 26, "60 to 80": 17, "80 to 100": 10, "100 to 120": 6, "120 to 140": 3, "140 to 160": 0, "160 to 180": 0, "over 180": 5}, "percent_of_heat_by_branch": {"1": 30, "2": 24, "3": 23, "4": 4, "5": 11, "6": 4, "7 to 12": 5}, "modes_that_carry_the_most_heat": [{"branch": 3, "at": "q = (1/21, 0, 0)", "equivalent_wavevectors": 6, "frequency_cm-1": 20, "speed_km_per_s": 4.7, "lifetime_ps": 22, "percent_of_heat": 2.6}, {"branch": 1, "at": "q = (0, 1/21, 1/3)", "equivalent_wavevectors": 6, "frequency_cm-1": 16, "speed_km_per_s": 2.6, "lifetime_ps": 59, "percent_of_heat": 2.1}, {"branch": 2, "at": "q = (1/21, 0, 1/3)", "equivalent_wavevectors": 6, "frequency_cm-1": 17, "speed_km_per_s": 2.6, "lifetime_ps": 53, "percent_of_heat": 2.0}, {"branch": 2, "at": "q = (1/21, 0, 0)", "equivalent_wavevectors": 6, "frequency_cm-1": 12, "speed_km_per_s": 2.8, "lifetime_ps": 35, "percent_of_heat": 1.6}, {"branch": 3, "at": "q = (0, 1/21, 1/3)", "equivalent_wavevectors": 6, "frequency_cm-1": 27, "speed_km_per_s": 4.0, "lifetime_ps": 17, "percent_of_heat": 1.5}, {"branch": 3, "at": "q = (1/21, 1/21, 0)", "equivalent_wavevectors": 6, "frequency_cm-1": 34, "speed_km_per_s": 4.4, "lifetime_ps": 14, "percent_of_heat": 1.2}, {"branch": 3, "at": "q = (0, 0, 1/3)", "equivalent_wavevectors": 2, "frequency_cm-1": 20, "speed_km_per_s": 4.1, "lifetime_ps": 27, "percent_of_heat": 1.1}, {"branch": 3, "at": "q = (0, 2/21, 1/3)", "equivalent_wavevectors": 6, "frequency_cm-1": 41, "speed_km_per_s": 4.0, "lifetime_ps": 16, "percent_of_heat": 1.1}], "heat_capacity_weighted_anharmonic_linewidth_percent_of_frequency": 4.3, "cubic_forces_at_classical_thermal_displacements_percent_of_harmonic": 30, "four_phonon_percent_of_heat_carrying_phonons_scattering": 17, "tunnelling_percent_of_conductivity": 6}, "ground_state": {"method": "r²SCAN+rVV10", "program": "our DFT code", "energy_above_hull_meV_per_atom": 0, "magnetic_order_without_4f_moments": "none"}, "notes_on_the_results": {"notes": ["The conductivity would be 23% higher without four-phonon scattering, and 3% lower in the relaxation-time approximation.", "Our own correction for the longest sound waves, which phono3py's mesh samples poorly, gives 6% of the conductivity.", "The grains' walls are taken to scatter every phonon. The conductivity in grains includes 0.11 W/(m K) of tunnelling, which was calculated again with the walls' scattering added to the modes' widths. The values by axis within one grain include tunnelling.", "Tunnelling isn't calculated again for the mean values without four-phonon scattering and with one isotope of each element, but is held at 0.11 W/(m K).", "By the fitted force constants, the lowest optical mode at Γ is 74 cm⁻¹, moving the atoms mostly perpendicular to c, with 68% of its kinetic energy on Rb and 30% on Pr; and the lowest mode of the waves that double the cell, at q = (0, 0, 3/2), is 42 cm⁻¹, moving the atoms mostly perpendicular to c, with 78% of its kinetic energy on Pr and 22% on S. A mode can be low because its atoms are heavy, so these shares needn't show which atom is held most loosely.", "At 600 K its phonons are strongly damped. Heat then also shifts their frequencies, which is left out, and can change the value by a third or more.", "A separate calculation of its harmonic spectrum, by frozen waves, found no imaginary mode at its own wavevectors."]}, "run_times": {"this_property": ["Drawing of randomly displaced supercells: 1 s on 4 vCPUs (Intel Xeon).", "Our DFT code, r²SCAN+rVV10 single point, 60 runs: from 6 s (32 atoms, 2×2×2 k-mesh) to 27 s (32 atoms, 24 k-points) on 16 vCPUs (AMD EPYC), summing to 11 min.", "Our DFT code, r²SCAN+rVV10 single point, 52 runs: from 11 s (16 atoms, 12 k-points) to 29 s (20 atoms, 16 k-points) on 4 vCPUs (AMD EPYC), summing to 14 min.", "Our DFT code, r²SCAN DFPT permittivity and Born charges with their ground state (4 atoms, 196 k-points, 256-point k-mesh for the field's response in a reduced basis, 672-point k-mesh for the sum of the electric susceptibility): 1.9 min on 4 vCPUs (AMD EPYC).", "phono3py and FourPhonon, phonon Boltzmann transport with three-phonon scattering and randomly sampled four-phonon processes, after a fit of force constants to given forces (4 atoms, 3,969 three-phonon q-points): 3.5 min on 16 vCPUs (AMD EPYC).", "Together these used 4.9 vCPU-hours."]}}